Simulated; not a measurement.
{"formula": "Zn2SiF8", "space_group": "C2/m", "property": "dielectric response", "method": {"name": "r²SCAN perturbation theory, at 0 K", "program": "dft", "known_error": "In our tests against measurements, in r²SCAN, electronic permittivities of main-group and closed-shell compounds were typically 4% too high (65 crystals), and static ones under 20 were 4% off (85, mostly measured at room temperature)."}, "notes": ["The indices and the reflectance, at normal incidence, hold well below the gap and above the vibrations, and the polarisability is by Clausius and Mossotti's relation. A single permittivity is a mean over directions, and the single index and the reflectance follow from the mean electronic permittivity. The principal indices are listed lowest first, and the birefringence is their spread.", "Tensors have x along a and y in the plane of a and b, and a Born tensor is that of the atom at its site's listed position, with a row for each direction of the field. An element's sites are numbered in the structure's order.", "The listed frequencies are harmonic, at Γ and transverse, with each degenerate set given once. Stability away from Γ wasn't calculated.", "The remaining notes are on the crystal's structure and ground state.", "The gap of a halide in r²SCAN is typically 25 to 35% too narrow, by our tests."], "structure": {"cell": {"a": 8.72, "b": 6.461, "c": 4.208, "beta": 90.17}, "sites": [["Zn", "4i", 0.3746, 0, 0.7529], ["Si", "2a", 0, 0, 0], ["F", "4i", 0.15, 0, 0.7436], ["F", "4i", 0.3957, 0, 0.2603], ["F", "8j", 0.0919, 0.1847, 0.2121]], "relaxed_in": "r²SCAN", "starting_structure": "a calculated one from the Alexandria database"}, "values": {"static_permittivity": 8.6, "electronic_permittivity": 2.25, "ionic_permittivity": 6.35, "refractive_index": 1.5, "principal_refractive_indices": [1.492, 1.496, 1.507], "birefringence": 0.015, "reflectance_below_the_gap": 0.04, "electronic_polarisability_Å3_per_formula_unit": 8.3, "static_permittivity_tensor": [[5.04, 0, -0.51], [0, 7.25, 0], [-0.51, 0, 13.5]], "electronic_permittivity_tensor": [[2.25, 0, -0.01], [0, 2.23, 0], [-0.01, 0, 2.26]], "born_charges_e": [{"site": "Zn", "mean": 2.31, "tensor": [[2.29, 0, -0.01], [0, 2.27, 0], [-0.07, 0, 2.37]]}, {"site": "Si", "mean": 3.74, "tensor": [[3.83, 0, -0.3], [0, 3.98, 0], [0.05, 0, 3.41]]}, {"site": "F1", "mean": -1.03, "tensor": [[-1.56, 0, 0.37], [0, -0.67, 0], [0.29, 0, -0.86]]}, {"site": "F2", "mean": -1.1, "tensor": [[-1.02, 0, 0.01], [0, -0.7, 0], [0.04, 0, -1.6]]}, {"site": "F3", "mean": -1.03, "tensor": [[-0.82, -0.2, -0.11], [-0.29, -1.45, -0.29], [-0.14, -0.24, -0.81]]}], "infrared_active_frequencies_cm-1": [79, 193, 202, 216, 251, 276, 335, 347, 385, 461, 486, 504, 701, 711, 718], "permittivity_that_each_adds": [2.76, 1.22, 0.43, 0.07, 0.72, 0.09, 0.05, 0.04, 0.29, 0.01, 0.05, 0.03, 0.14, 0.2, 0.22], "other_optical_frequencies_cm-1": [86, 122, 128, 129, 203, 245, 263, 328, 350, 378, 423, 455, 484, 487, 693], "highest_polar_longitudinal_frequency_cm-1": 834}, "ground_state": {"method": "r²SCAN", "program": "dft", "energy_above_hull_meV_per_atom": 65, "magnetic_order": "none"}, "notes_on_the_results": {"notes": ["Of the 6.35 that the ions add to the mean permittivity, 2.76 comes from the vibration at 79 cm⁻¹ (kinetic energy 49% Zn and 41% F), 1.22 from that at 193 cm⁻¹ (52% F and 48% Zn) and 0.72 from that at 251 cm⁻¹ (90% F). The polar vibrations' mean frequency, weighted by what each adds and taken over inverse squares, is 113 cm⁻¹.", "The lowest optical vibration's kinetic energy is 49% Zn and 41% F, and the highest one's 60% Si and 39% F.", "The structure's symmetry forbids piezoelectricity."]}, "run_times": {"this_property": ["r²SCAN DFPT Γ-point phonons, permittivity and Born charges with their ground state (11 atoms, 90 k-points, further k-points of its own for the field's response): 56 s on 16 vCPUs (Intel Xeon)."]}}